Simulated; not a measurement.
{"formula": "BiNb3O9", "space_group": "P2_1/m", "property": "electric field gradients and quadrupole couplings", "method": {"name": "r²SCAN", "program": "dft", "known_error": "In our tests on 74 crystals, 83 quadrupole couplings of various elements lay typically 10% from the measured ones, and within 25% four times in five, though small ones can be far off."}, "notes": ["The gradients are for atoms at rest. Vzz is the tensor's principal value of largest size. A coupling is the size of eQVzz/h, for the isotope's tabulated quadrupole moment Q (Stone, IAEA, INDC(NDS)-0833, 2021, and for Bi arXiv:2503.19488). A site's number counts its element's sites in the structure's order. The gradients are calculated with harder PAW data than usual, which can change the gradients at elements other than Bi by about a tenth.", "Spin–orbit coupling is left out, which can move the gradients at and beside Bi. In our tests it moved some heavy elements' by next to nothing, and Bi's in Bi₂Se₃ by over half."], "caution": "Some of these results are doubtful; see the notes after them.", "structure": {"cell": {"a": 5.379, "b": 7.533, "c": 8.259, "beta": 92.17}, "sites": [["Bi", "2e", 0.0384, 0.25, 0.4396], ["Nb", "2a", 0, 0, 0], ["Nb", "4f", 0.4756, 0.0073, 0.701], ["O", "2e", 0.0887, 0.25, 0.9833], ["O", "2e", 0.3471, 0.25, 0.6593], ["O", "2e", 0.4348, 0.25, 0.3108], ["O", "4f", 0.1556, 0.5569, 0.7885], ["O", "4f", 0.2651, 0.5386, 0.4662], ["O", "4f", 0.3201, 0.552, 0.1214]], "relaxed_in": "r²SCAN", "starting_structure": "a calculated one from the Alexandria database"}, "values": {"sites": {"Bi": {"Vzz_1e21_V_per_m2": 14.5, "asymmetry": 0.25, "Vzz_axis": "at 30° to its shortest bond (to O)", "isotope": "209Bi", "quadrupole_coupling_size_MHz": 148, "highest_NQR_line_MHz": 24.5}, "Nb1": {"Vzz_1e21_V_per_m2": -10.5, "asymmetry": 0.2, "isotope": "93Nb", "quadrupole_coupling_size_MHz": 81.0, "highest_NQR_line_MHz": 13.4}, "Nb2": {"Vzz_1e21_V_per_m2": 5.2, "asymmetry": 0.83, "isotope": "93Nb", "quadrupole_coupling_size_MHz": 40.3, "highest_NQR_line_MHz": 6.32}, "O1": {"Vzz_1e21_V_per_m2": 0.37, "asymmetry": 0.41, "isotope": "17O", "quadrupole_coupling_size_MHz": 0.227, "highest_NQR_line_MHz": 0.066}, "O2": {"Vzz_1e21_V_per_m2": -2.56, "asymmetry": 0.3, "isotope": "17O", "quadrupole_coupling_size_MHz": 1.58, "highest_NQR_line_MHz": 0.466}, "O3": {"Vzz_1e21_V_per_m2": -3.32, "asymmetry": 0.29, "isotope": "17O", "quadrupole_coupling_size_MHz": 2.06, "highest_NQR_line_MHz": 0.607}, "O4": {"Vzz_1e21_V_per_m2": -2.7, "asymmetry": 0.9, "isotope": "17O", "quadrupole_coupling_size_MHz": 1.67, "highest_NQR_line_MHz": 0.45}, "O5": {"Vzz_1e21_V_per_m2": -2.18, "asymmetry": 0.9, "isotope": "17O", "quadrupole_coupling_size_MHz": 1.35, "highest_NQR_line_MHz": 0.363}, "O6": {"Vzz_1e21_V_per_m2": -1.03, "asymmetry": 0.55, "isotope": "17O", "quadrupole_coupling_size_MHz": 0.64, "highest_NQR_line_MHz": 0.182}}}, "ground_state": {"method": "r²SCAN", "program": "dft", "energy_above_hull_meV_per_atom": 13, "magnetic_order": "none"}, "notes_on_the_results": {"notes": ["By Löwdin's projections, Bi's p orbital along the axis of Vzz holds 0.45 electrons, and the two across it 0.50 each on average. These counts move charge from anions to cations, so they compare only between sites with like neighbours, and to about 0.03 electron. In our tests an imbalance of under 0.2 electron followed the gradient poorly.", "Where the asymmetry is near 1, Vzz's sign and axis say little.", "The remaining notes are on the crystal's structure and ground state.", "Without spin–orbit coupling, a wide gap in r²SCAN of an oxide of Bi is typically within about 10% of the measured edge of absorption."]}, "run_times": {"this_property": ["r²SCAN single point with electric field gradients (26 atoms, 112 k-points, 800 eV cutoff): 28 s on 16 vCPUs (AMD EPYC).", "r²SCAN single point (26 atoms, 112 k-points): 14 s on 16 vCPUs (AMD EPYC).", "Together these used 11 vCPU-minutes."]}}